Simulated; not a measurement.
{"formula": "MnGeO", "space_group": "P1", "property": "relaxed structure and formation energy", "method": {"name": "r²SCAN", "program": "dft", "known_error": "On oxides and halides in our tests, it missed measured formation enthalpies by 0.07 eV per atom and volumes by 1% on average. Its competing phases and elements may have used any of our builds. Put on one zero, their energies agreed within 0.13 meV per atom in nine of ten, but about one magnetic run in fifty ended in another state."}, "notes": ["A learned potential took the relaxation's first steps, and DFT finished it. No distortion of lower symmetry was looked for, except any that an order of spins or orbitals brings, so the crystal may be unstable against one.", "The hull is built from a list of measured and predicted phases of these elements, in the same method. Most of those were relaxed by a learned potential and then loosely by DFT, which in a few left the potential's cell as it was.", "In our tests the cohesive energies of 22 transition metals missed by 0.4 eV per atom on average, and a compound carries its elements' errors in proportion.", "The states at the Fermi level are averaged over about 0.1 eV.", "A label such as Mn1 counts that element's sites, in the structure's order.", "Without a U, r²SCAN can turn an insulating oxide or halide with moments into a metal.", "r²SCAN can give a metal moments that are too large, or that the real one lacks, and can choose the wrong order.", "r²SCAN's large moments on Mn made several metals' volumes over 5% too large in our tests."], "caution": "Some of these results are doubtful; see the notes after them.", "values": {"formation_energy_eV_per_atom": -0.989, "energy_above_hull_meV_per_atom": 285, "cohesive_energy_eV_per_atom": 4.31, "band_gap_eV": 0.0, "states_at_fermi_level_per_eV_per_atom": 0.27, "unenhanced_sommerfeld_coefficient_mJ_per_K2_per_mol_of_atoms": 0.64, "density_g_per_cm3": 5.37, "volume_Å3_per_atom": 14.79, "magnetic_order": "antiferromagnetic", "kind_of_order_is_decided_in_this_method": true, "net_moment_μB_per_formula_unit": 0.0, "dimensions_of_bonding": 3, "is_polar": true, "nearest_neighbours_Å": {"Ge–O": 1.89, "Mn–O": 1.99, "Ge–Ge": 2.65}, "neighbours": {"Mn1": "4 O at 2.02 to 2.09 Å, 1 Ge at 2.74 Å and 3 Mn (1 at 2.79 and 2 at 2.91 Å) [MnO₄ square]", "Mn2": "3 O (1 at 1.99, 1 at 2.01 and 1 at 2.06 Å), 3 Ge (2 at 2.66 and 1 at 2.87 Å) and 3 Mn (1 at 2.79 and 2 at 2.91 Å)", "Ge1": "1 O at 1.89 Å, 5 Ge at 2.65 to 3.02 Å and 1 Mn at 2.87 Å", "Ge2": "5 Ge at 2.65 to 3.02 Å and 3 Mn (2 at 2.66 and 1 at 2.74 Å)", "O1": "1 Ge at 1.89 Å and 3 Mn (1 at 2.05, 1 at 2.06 and 1 at 2.09 Å)", "O2": "4 Mn at 1.99 to 2.04 Å [OMn₄ square]"}, "lowest_mixture_of_other_formulas": [{"formula": "MnO", "space_group": "I-4m2", "share_of_atoms": 0.667, "formation_energy_eV_per_atom": -1.911, "structure_is_from": "our own calculations"}, {"formula": "Ge", "share_of_atoms": 0.333}], "energy_above_that_mixture_meV_per_atom": 285}, "structure": {"cell": {"a": 2.909, "b": 5.339, "c": 6.377, "alpha": 111.16, "beta": 91.13, "gamma": 104.53}, "sites": [["Mn", "1a", 0, 0, 0], ["Mn", "1a", 0.2824, 0.5795, 0.2205], ["Ge", "1a", 0.2257, 0.4785, 0.6322], ["Ge", "1a", 0.9628, 0.9368, 0.5538], ["O", "1a", 0.3478, 0.6971, 0.9466], ["O", "1a", 0.6434, 0.2934, 0.1195]], "relaxed_in": "r²SCAN", "before_relaxation": {"source": "a calculated one from the Alexandria database", "space_group": "Cm", "cell": {"a": 10.163, "b": 3.061, "c": 6.706, "beta": 110.09}, "sites": [["Mn", "2a", 0, 0, 0], ["Mn", "2a", 0.1771, 0, 0.747], ["Ge", "2a", 0.382, 0, 0.3184], ["Ge", "2a", 0.681, 0, 0.4008], ["O", "2a", 0.3556, 0, 0.0268], ["O", "2a", 0.5704, 0, 0.8384]]}}, "notes_on_the_results": {"notes": ["The crystal's relaxation began in space group Cm with 6 atoms in the primitive cell, and didn't keep that symmetry.", "Through its 4 O, Mn1 shares edges with 3 Mn, and corners with 4 Mn (Mn–O–Mn 107 to 177°). Through its 3 O, Mn2 shares an edge with 1 Mn, and corners with 6 Mn (Mn–O–Mn 93 to 177°). That count leaves out Ge.", "The formation energy is relative to antiferromagnetic δ-Mn (lower in r²SCAN than its usual form), diamond Ge and O₂ molecules.", "The MnO in the mixture lies 37 meV per atom below its usual form, which is in space group Fm-3m (COD 9006658).", "Another structure of this formula, one from Alexandria in space group Imm2, lies 4 meV per atom below the crystal, which counts as a tie, and its volume is about 4% smaller.", "Its electrons could fill whole bands, but these overlap the next by at least 0.90 eV."]}, "run_times": {"relaxation_and_ground_state": ["The learned potential PET-OMat, first guess at the structure, which DFT may not use (6 atoms): 10 s on 4 vCPUs (AMD EPYC).", "r²SCAN single point, 7 runs (6 atoms, spin-polarised): from 14 s (108 k-points) to 32 s (540 k-points, light settings) on 4 vCPUs (AMD EPYC), summing to 3.0 min.", "r²SCAN single point, 27 runs (spin-polarised): from 7 s (12 atoms, 240 k-points, light settings) to 40 s (12 atoms, 480 k-points) on 16 vCPUs, summing to 6.9 min.", "r²SCAN relaxation, 14 runs (spin-polarised): from 20 s (12 atoms, 245 k-points, 3 steps) to 93 s (12 atoms, 480 k-points, 6 steps) on 16 vCPUs (AMD EPYC), summing to 12 min.", "r²SCAN single point with band energies (12 atoms, 480 k-points, bands at 664 k-points, spin-polarised): 2.0 min on 16 vCPUs (Intel Xeon).", "Together these used 5.9 vCPU-hours."]}}